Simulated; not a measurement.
{"formula": "AsTe3", "space_group": "Cmmm", "property": "plasma frequency and Fermi velocity", "method": {"name": "r²SCAN+rVV10", "program": "The DFT code and BoltzTraP2 26.3.1", "known_error": "In our tests on 28 metals, its plasma frequencies missed the measured ones by 13% in the median and were mostly too high, most of all in the magnets Fe and FeSn, at 1.7 and 2.6 times the measured."}, "notes": ["BoltzTraP2 interpolated the bands from 2041 irreducible k-points. The sums over the Fermi surface are at 300 K, without spin–orbit coupling. The plasma frequency is Drude's, unscreened. All electrons are taken to have one mean free path λ, which isn't calculated. Correlations that make electrons heavier are left out."], "values": {"plasma_frequency_eV": 10.06, "rms_fermi_velocity_1e5_m_per_s": 14.9, "resistivity_times_mean_free_path_1e-16_ohm_m2": 7.38, "lowest_plasma_frequency_eV": 9.57, "highest_plasma_frequency_eV": 10.57, "resistivity_times_mean_free_path_along_best_axis_1e-16_ohm_m2": 6.8, "resistivity_times_mean_free_path_along_worst_axis_1e-16_ohm_m2": 8.06}, "structure": {"cell": {"a": 6.117, "b": 8.798, "c": 4.24}, "sites": [["As", "2a", 0, 0, 0], ["Te", "2b", 0.5, 0, 0], ["Te", "4j", 0, 0.2319, 0.5]], "relaxed_in": "r²SCAN+rVV10", "starting_structure": "a calculated one from the Alexandria database"}, "ground_state": {"method": "r²SCAN+rVV10", "program": "dft", "energy_above_hull_meV_per_atom": 112, "magnetic_order": "none"}, "notes_on_the_results": {"notes": ["The plasma frequency is 10.57 eV along b, 10.02 along c and 9.57 along a, with a root mean square of 10.06. On their own k-mesh, these sums have 0.50 states per eV and atom at the Fermi level.", "The resistivity times λ is 6.80 × 10⁻¹⁶ Ω m² along b, 7.37 along c and 8.06 along a, with a harmonic mean of 7.38."]}, "run_times": {"this_property": ["r²SCAN+rVV10 single point with band energies (4 atoms, 420 k-points, bands at 115 k-points): 14 s on 4 vCPUs (AMD EPYC).", "r²SCAN+rVV10 single point with band energies, 6 runs (4 atoms, 420 k-points): from 7 s (bands at 301 k-points) to 17 s (bands at 2,041 k-points) on 16 vCPUs (AMD EPYC), summing to 55 s.", "BoltzTraP2, band interpolation and Boltzmann transport, 4 runs (4 atoms, 4 bands): from 11 s (301 irreducible k-points) to 30 s (2,041 irreducible k-points) on 4 vCPUs (AMD EPYC), summing to 65 s.", "Together these used 20 vCPU-minutes."]}}